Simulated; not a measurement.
{"formula": "TiV12Mo6", "space_group": "P-1", "property": "plasma frequency and Fermi velocity", "method": {"name": "r²SCAN", "program": "The DFT code and BoltzTraP2 26.3.1", "known_error": "In our tests on 28 metals, its plasma frequencies missed the measured ones by 13% in the median and were mostly too high, most of all in the magnets Fe and FeSn, at 1.7 and 2.6 times the measured."}, "notes": ["These are the figures of the magnetic order that is given, and can change much with that order."], "caution": "Some of these results are doubtful; see the notes after them.", "structure": {"cell": {"a": 5.078, "b": 6.766, "c": 7.929, "alpha": 84.52, "beta": 86.9, "gamma": 82.73}, "sites": [["Ti", "1a", 0, 0, 0], ["V", "2i", 0.0513, 0.3185, 0.7856], ["V", "2i", 0.1643, 0.9442, 0.3658], ["V", "2i", 0.2581, 0.58, 0.9509], ["V", "2i", 0.3221, 0.897, 0.7341], ["V", "2i", 0.4271, 0.525, 0.3127], ["V", "2i", 0.4853, 0.8349, 0.1008], ["Mo", "2i", 0.1033, 0.6358, 0.581], ["Mo", "2i", 0.2155, 0.2649, 0.1551], ["Mo", "2i", 0.3671, 0.2094, 0.5307]], "relaxed_in": "r²SCAN", "starting_structure": "a calculated one from the Alexandria database"}, "values": {"plasma_frequency_eV": null, "rms_fermi_velocity_1e5_m_per_s": null, "resistivity_times_mean_free_path_1e-16_ohm_m2": null, "spin_polarisation_of_current_percent": null}, "ground_state": {"method": "r²SCAN", "program": "dft", "energy_above_hull_meV_per_atom": 26, "magnetic_order": "ferromagnetic"}, "notes_on_the_results": {"notes": ["The sums over the Fermi surface are at 300 K, without spin–orbit coupling. The plasma frequency is Drude's, unscreened. All electrons are taken to have one mean free path λ, which isn't calculated. Correlations that make electrons heavier are left out. The figures below failed a check, so they are only a guide, and aren't given as values.", "The plasma frequency is 3.89 eV at 17° from the normal to the ac plane, 3.55 at 16° from [111] and 3.22 at 27° from [10−1], with a root mean square of 3.56. The root-mean-square velocity is 2.56 × 10⁵ m/s.", "The resistivity times λ is 9.47 × 10⁻¹⁶ Ω m² at 25° from [1−11], 11.1 at 5° from [111] and 13.1 at 26° from [10−1], with a harmonic mean of 11.0.", "The mean plasma frequency is 2.57 eV for the majority spin and 2.47 eV for the minority spin, which add in squares. In these sums the two spins have 0.52 and 0.53 states per eV and atom, with root-mean-square velocities of 2.63 and 2.50 × 10⁵ m/s. With one relaxation time, the current's spin polarisation is 4%, in favour of the majority spin.", "These figures aren't quite converged: between the two densest k-meshes that were used, the lowest, the middle and the highest plasma frequency differ by 0.20, 0.19 and 0.17 eV, and their root mean square by 5%.", "These figures fail our check of the slopes at some points, where the interpolated ones are about 6% too shallow.", "The remaining notes are on the crystal's structure and ground state.", "DFT often gives a metal weak moments that the real one lacks, so this one's may not be real."]}, "run_times": {"this_property": ["r²SCAN single point with band energies, 43 runs (19 atoms, 384 k-points, spin-polarised): from 1.8 min (bands at 136 k-points) to 4.8 min (bands at 370 k-points) on 16 vCPUs, summing to 1.9 h.", "BoltzTraP2, band interpolation and Boltzmann transport, 4 runs (19 atoms, 33 bands): from 7 s (136 irreducible k-points) to 65 s (3,096 irreducible k-points) on 4 vCPUs (AMD EPYC), summing to 91 s.", "BoltzTraP2, band interpolation and Boltzmann transport (19 atoms, 33 bands, 8,882 irreducible k-points): 3.2 min on 32 vCPUs (AMD EPYC).", "Together these used 33 vCPU-hours."]}}